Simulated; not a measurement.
{"material": "amorphous SiO₂/largely crystalline HfO₂ with an oxide layer of 75% P and 25% Ti", "family": "dipole layers between amorphous silica and largely crystalline hafnia", "design": {"dopant": "P", "codopant": "Ti", "share": 25}, "added_cations_1e14_per_cm2": {"P": 5.44, "Ti": 1.81}, "method": "Learned potentials made this structure. NEP89 quenched the two films, and PET-MAD relaxed them, and then, with every mass set to 25 u, melted the middle of the stack at 5000 K, held it at 3200 K for 4.5 ps, cooled it to 1400 K in 9 ps and then to 100 K, and relaxed it. r²SCAN at 500 eV (PAW, Γ point, dipole correction) then relaxed it for up to 12 steps, towards 0.12 eV/Å. Atoms tagged 0 stayed where the potentials put them, and those tagged 2 moved as one body. The undoped stacks' and crystalline oxides' values were calculated beforehand in the DFT code, with the same PAW files. A threshold shift is the vacuum step of a blank, which is the same stack with a layer of HfO₂, less this stack's. Each film's order is measured by the strongest Bragg peak of its outermost 12 cations, which is 1 in a perfect crystal. With only that many atoms, even a glass has a sizeable peak by chance. They are mostly atoms that are held during the melt, so either film can be less ordered nearer the layer. A cell counts only if a chain of bonds to oxygen joins the silica to the hafnia. By our own rule, a bond is within 1.25 times the sum of two covalent radii, or 3.1 Å for Ag, Cd, Hg, Tl, Pb, Bi and Po. This test wasn't applied to the blank's cells, or to those of the check against measurements. In trials with P alone, no chain of bonds joined the silica to the hafnia in 3 of 16 cells. The shift of such a cell is that of two separate faces with the oxide between them, and not of a bonded gate stack.", "check_against_measurements": "This method missed its check: for six elements, differences between mean shifts were 0.32 V off, where 0.25 was allowed and predicting no change gives 0.44. That supports a large change's direction, and not its size. The other quantities are unchecked. No measured shift was compared for P. Measured with Ti alone, in other stacks: about +0.25 V for 1 nm of its oxide (Maeng et al., Applied Physics Letters 96, 082905, 2010).", "limits": "There is no silicon channel, gate metal or fixed charge, and the layer was put at the interface by hand. The potentials have no explicit long-range electrostatics. PET-MAD's energies favour large dipoles more than r²SCAN's do, so it probably exaggerates differences between layers. The slab's free faces can set its gap. The melt's height is fixed by an assumed volume for each oxide, which the added thickness mostly repeats.", "zero_of_the_shifts": "The blank only adds HfO₂ to HfO₂, which should shift nothing, yet its vacuum step lies 0.26 ± 0.05 V from that of the stack with no layer, for an unknown cause. So the zero of these shifts is unsure by about that much, and those from the blank were mostly more negative than the measured ones.", "threshold_shift_of_all_cells_V": {"mean": -0.419, "standard_error": 0.09, "cells": 112, "mean_from_the_stack_with_no_layer": -0.178}, "r2SCAN": {"vacuum_step_hafnia_less_silica_eV": -0.101, "slab_gap_eV": 3.201, "highest_filled_state_shares": {"O": 0.95, "Si": 0.0, "Hf": 0.04, "P": 0.0, "Ti": 0.01}, "lowest_empty_state_shares": {"O": 0.21, "Si": 0.0, "Hf": 0.03, "P": 0.01, "Ti": 0.76}, "threshold_shift_V": -1.521, "largest_force_left_eV_per_angstrom": 0.077, "dopants": {"P": {"effective_coordination_number": 3.88, "oxygen_bond_angstrom": 1.54, "share_of_its_oxygens_on_Si": 0.22, "share_of_its_oxygens_on_Hf": 0.52}, "Ti": {"effective_coordination_number": 5.24, "oxygen_bond_angstrom": 1.939, "share_of_its_oxygens_on_Si": 0.08, "share_of_its_oxygens_on_Hf": 0.58}}, "strongest_Bragg_peak_of_the_outermost": {"Hf": 1.0, "Si": 0.53}, "fewest_bonds_to_cut_to_part_the_films": 3, "Si_O_Si_bridges": 45, "oxygens_on_one_Si": 6, "O_O_bonds": 0}, "structure_from_the_learned_potentials": {"cell_angstrom": [10.5, 10.5, 30.0], "elements": "O Si O Si O O O Si Si Si Si O O O O O O O Si O O O O O O O O Si Si O O O Si Si Si Si O O O O O Si O Si Si O O Si O O O Si Si Si O O Si O O O O O O O O O O Si Si O O Si O O O O Hf O Hf O Hf O O O O O O O Hf O O O O Hf O Hf Hf Hf Hf Hf O O O O O O O O Hf Hf O O O O O O O O Hf Hf O O Hf O Hf O O Hf O Hf O Hf O O Hf O Hf O Hf Hf O Hf O O P O P O Ti O O P O O O P Ti O O O O O P O O O O P O O O", "tags": "111000110111011110001100110111010010110011110001111000000001000001000001122112111111121221121221221122221211112111222112122222222112112122121122111111111111111111111111111", "positions_angstrom": [[7.684, 8.639, 14.518], [3.206, 0.863, 13.888], [6.036, 3.012, 8.949], [8.991, 2.382, 6.401], [5.299, 9.043, 7.301], [9.316, 6.219, 5.315], [1.751, 1.048, 13.241], [7.228, 8.272, 13.007], [4.609, 7.704, 7.884], [1.512, 3.708, 11.232], [4.166, 2.8, 11.832], [1.899, 0.181, 10.578], [9.418, 9.768, 7.663], [6.605, 6.75, 12.907], [7.353, 5.105, 9.978], [4.876, 5.055, 13.763], [4.132, 5.296, 9.693], [3.86, 3.095, 8.189], [1.38, 1.75, 6.76], [6.755, 5.609, 5.308], [0.658, 2.33, 11.342], [4.396, 7.796, 9.497], [10.026, 8.776, 5.314], [5.055, 3.831, 6.049], [5.577, 3.57, 11.51], [7.72, 2.298, 10.398], [8.08, 2.36, 7.755], [3.632, 6.678, 10.385], [0.482, 6.276, 10.894], [0.076, 7.455, 11.955], [10.437, 7.407, 7.513], [4.546, 7.565, 14.091], [5.292, 5.45, 5.982], [2.692, 6.386, 6.332], [2.778, 1.038, 9.488], [8.342, 5.941, 8.941], [5.868, 9.16, 12.683], [9.844, 5.964, 9.751], [0.071, 2.704, 6.674], [8.96, 0.892, 5.697], [1.88, 4.015, 9.673], [1.032, 0.816, 11.804], [0.604, 4.926, 11.766], [9.87, 8.837, 11.501], [9.948, 10.167, 6.165], [8.339, 5.241, 7.5], [8.464, 3.611, 5.482], [7.15, 1.813, 8.904], [8.305, 8.642, 11.912], [10.347, 10.247, 12.111], [2.89, 3.775, 12.103], [4.161, 2.634, 6.667], [5.199, 0.071, 7.816], [8.218, 5.172, 5.881], [0.951, 0.298, 6.162], [2.693, 2.35, 5.995], [10.4, 7.28, 5.882], [2.547, 5.174, 7.426], [3.906, 0.121, 8.794], [10.168, 8.886, 9.918], [8.208, 7.57, 8.782], [5.4, 6.366, 7.348], [3.919, 6.022, 5.298], [6.625, 0.3, 8.523], [1.715, 1.569, 8.324], [3.655, 1.98, 10.515], [4.995, 1.237, 6.689], [9.597, 8.398, 8.513], [3.162, 4.442, 8.753], [3.12, 7.67, 7.226], [1.366, 6.71, 5.481], [6.674, 3.633, 10.31], [5.354, 9.748, 15.0], [1.843, 9.707, 24.698], [1.844, 6.209, 24.702], [8.034, 3.096, 20.549], [4.326, 4.394, 20.498], [1.841, 2.707, 24.698], [6.754, 9.624, 19.075], [5.588, 7.872, 19.075], [4.224, 0.904, 20.384], [5.527, 6.178, 20.997], [8.168, 7.901, 18.843], [8.171, 6.252, 20.849], [5.16, 2.623, 21.11], [4.248, 4.46, 22.688], [0.173, 7.523, 19.072], [9.498, 4.465, 22.687], [2.994, 7.958, 24.273], [2.315, 1.374, 19.817], [7.158, 1.183, 19.008], [9.501, 7.957, 22.689], [2.79, 7.7, 18.805], [2.99, 0.958, 24.27], [6.769, 0.96, 22.885], [6.814, 6.273, 19.359], [0.408, 9.707, 23.168], [5.659, 6.209, 23.172], [4.163, 7.991, 20.54], [9.36, 7.984, 20.588], [9.494, 0.964, 22.686], [1.523, 4.46, 22.884], [9.534, 9.711, 24.636], [9.532, 2.712, 24.638], [8.214, 9.795, 20.515], [9.536, 6.209, 24.644], [5.99, 4.494, 19.058], [0.245, 9.462, 21.065], [1.338, 10.145, 19.565], [9.354, 4.553, 20.607], [6.773, 4.461, 22.882], [2.346, 3.878, 20.305], [0.019, 2.766, 21.01], [10.377, 1.002, 19.256], [4.244, 0.959, 22.688], [7.095, 6.209, 24.701], [4.285, 9.71, 24.646], [5.531, 9.759, 20.933], [6.258, 2.729, 17.9], [8.24, 0.96, 24.27], [0.35, 4.612, 19.162], [4.285, 6.207, 24.641], [8.244, 7.958, 24.272], [1.528, 7.959, 22.882], [2.99, 4.457, 24.272], [7.092, 2.711, 24.699], [6.775, 7.958, 22.884], [5.655, 2.71, 23.172], [7.094, 9.708, 24.699], [8.859, 1.305, 20.533], [2.125, 3.079, 17.599], [5.656, 9.708, 23.173], [3.413, 5.073, 18.442], [3.004, 9.65, 20.662], [0.405, 2.71, 23.169], [0.256, 6.22, 21.124], [8.242, 4.46, 24.272], [1.519, 0.958, 22.881], [1.708, 5.991, 19.609], [0.407, 6.21, 23.172], [4.743, 10.47, 18.535], [9.73, 6.986, 17.365], [4.25, 7.965, 22.691], [4.282, 2.709, 24.64], [2.349, 8.246, 17.367], [3.569, 8.593, 16.561], [7.848, 8.458, 16.085], [9.804, 5.122, 16.442], [4.6, 0.042, 16.594], [4.304, 6.715, 11.859], [7.68, 6.984, 16.44], [3.523, 3.663, 17.762], [3.518, 9.771, 13.312], [9.751, 2.959, 17.879], [1.596, 9.568, 17.669], [9.013, 4.153, 17.339], [1.051, 2.819, 19.296], [5.729, 1.357, 16.553], [6.97, 9.404, 16.908], [4.291, 1.803, 13.117], [4.273, 2.717, 18.853], [3.098, 6.298, 20.934], [4.785, 9.09, 13.801], [7.663, 3.673, 16.781], [2.01, 6.738, 10.389], [4.563, 3.673, 16.682], [8.578, 5.229, 18.496], [5.084, 6.347, 13.162], [1.346, 7.201, 16.827], [3.282, 0.819, 15.481], [9.355, 8.717, 16.342]]}, "structure_after_r2SCAN": {"cell_angstrom": [10.5, 10.5, 30.0], "elements": "O Si O Si O O O Si Si Si Si O O O O O O O Si O O O O O O O O Si Si O O O Si Si Si Si O O O O O Si O Si Si O O Si O O O Si Si Si O O Si O O O O O O O O O O Si Si O O Si O O O O Hf O Hf O Hf O O O O O O O Hf O O O O Hf O Hf Hf Hf Hf Hf O O O O O O O O Hf Hf O O O O O O O O Hf Hf O O Hf O Hf O O Hf O Hf O Hf O O Hf O Hf O Hf Hf O Hf O O P O P O Ti O O P O O O P Ti O O O O O P O O O O P O O O", "tags": "111000110111011110001100110111010010110011110001111000000001000001000001122112111111121221121221221122221211112111222112122222222112112122121122111111111111111111111111111", "positions_angstrom": [[7.722, 8.57, 14.338], [3.296, 0.944, 13.883], [6.039, 3.016, 8.932], [8.991, 2.382, 6.401], [5.299, 9.043, 7.301], [9.316, 6.219, 5.315], [1.816, 1.093, 13.267], [7.246, 8.31, 12.822], [4.609, 7.704, 7.884], [1.515, 3.725, 11.226], [4.183, 2.847, 11.792], [1.944, 0.21, 10.606], [9.418, 9.768, 7.663], [6.596, 6.803, 12.661], [7.353, 5.106, 9.958], [4.91, 5.182, 13.737], [4.115, 5.311, 9.701], [3.86, 3.095, 8.189], [1.38, 1.75, 6.76], [6.755, 5.609, 5.308], [0.679, 2.341, 11.361], [4.397, 7.796, 9.49], [10.026, 8.776, 5.314], [5.055, 3.831, 6.049], [5.583, 3.627, 11.475], [7.716, 2.305, 10.39], [8.08, 2.36, 7.755], [3.6, 6.7, 10.382], [0.474, 6.288, 10.881], [0.077, 7.469, 11.938], [10.437, 7.407, 7.513], [4.736, 7.717, 14.062], [5.292, 5.45, 5.982], [2.692, 6.386, 6.332], [2.791, 1.055, 9.492], [8.342, 5.941, 8.941], [5.909, 9.235, 12.492], [9.838, 5.964, 9.739], [0.071, 2.704, 6.674], [8.96, 0.892, 5.697], [1.872, 4.013, 9.658], [1.083, 0.841, 11.844], [0.605, 4.942, 11.749], [9.921, 8.865, 11.464], [9.948, 10.167, 6.165], [8.339, 5.241, 7.5], [8.464, 3.611, 5.482], [7.15, 1.812, 8.904], [8.331, 8.698, 11.74], [10.405, 10.254, 12.112], [2.904, 3.811, 12.072], [4.161, 2.634, 6.667], [5.199, 0.071, 7.816], [8.218, 5.172, 5.881], [0.951, 0.298, 6.162], [2.693, 2.35, 5.995], [10.4, 7.28, 5.882], [2.547, 5.174, 7.426], [3.906, 0.121, 8.794], [10.242, 8.89, 9.881], [8.208, 7.57, 8.782], [5.4, 6.366, 7.348], [3.919, 6.022, 5.298], [6.625, 0.3, 8.523], [1.715, 1.569, 8.324], [3.673, 2.027, 10.475], [4.995, 1.237, 6.689], [9.597, 8.398, 8.513], [3.162, 4.442, 8.753], [3.12, 7.67, 7.226], [1.366, 6.71, 5.481], [6.681, 3.643, 10.293], [5.604, 10.029, 14.756], [2.304, 10.018, 24.474], [2.305, 6.52, 24.478], [8.49, 3.377, 20.348], [4.773, 4.713, 20.277], [2.303, 3.017, 24.475], [7.178, 9.941, 18.88], [5.994, 8.191, 18.857], [4.669, 1.23, 20.207], [5.981, 6.49, 20.753], [8.591, 8.25, 18.622], [8.604, 6.558, 20.581], [5.614, 2.944, 20.889], [4.71, 4.77, 22.465], [0.546, 7.748, 18.834], [9.959, 4.776, 22.464], [3.455, 8.268, 24.05], [2.77, 1.686, 19.612], [7.591, 1.481, 18.744], [9.963, 8.268, 22.465], [3.118, 8.055, 18.611], [3.452, 1.268, 24.047], [7.23, 1.27, 22.661], [7.234, 6.591, 19.077], [0.869, 10.018, 22.945], [6.12, 6.52, 22.949], [4.594, 8.295, 20.33], [9.791, 8.283, 20.369], [9.956, 1.274, 22.462], [1.984, 4.77, 22.66], [9.996, 10.022, 24.413], [9.994, 3.022, 24.415], [8.66, 10.112, 20.302], [9.997, 6.52, 24.42], [6.44, 4.797, 18.804], [0.7, 9.751, 20.825], [1.82, 10.444, 19.368], [9.781, 4.859, 20.394], [7.234, 4.771, 22.659], [2.795, 4.203, 20.081], [0.479, 3.07, 20.787], [10.853, 1.308, 19.045], [4.706, 1.269, 22.465], [7.556, 6.519, 24.478], [4.746, 10.021, 24.422], [5.989, 10.082, 20.706], [6.666, 3.019, 17.641], [8.701, 1.27, 24.046], [0.778, 4.892, 18.95], [4.746, 6.517, 24.418], [8.706, 8.269, 24.049], [1.989, 8.269, 22.659], [3.452, 4.767, 24.049], [7.553, 3.022, 24.476], [7.236, 8.268, 22.661], [6.116, 3.021, 22.948], [7.555, 10.018, 24.475], [9.329, 1.599, 20.319], [2.553, 3.385, 17.394], [6.117, 10.018, 22.95], [3.841, 5.394, 18.196], [3.462, 9.97, 20.486], [0.867, 3.02, 22.946], [0.702, 6.523, 20.905], [8.704, 4.77, 24.048], [1.981, 1.269, 22.658], [2.136, 6.27, 19.4], [0.869, 6.521, 22.949], [5.147, 10.787, 18.339], [10.096, 7.26, 17.147], [4.711, 8.275, 22.468], [4.743, 3.019, 24.417], [2.687, 8.567, 17.156], [3.931, 8.881, 16.377], [8.014, 8.562, 15.905], [10.202, 5.411, 16.198], [4.99, 0.322, 16.437], [4.184, 6.808, 11.884], [7.857, 7.138, 16.425], [3.949, 3.972, 17.549], [3.583, 9.844, 13.316], [10.178, 3.244, 17.643], [1.923, 9.884, 17.442], [9.436, 4.436, 17.11], [1.479, 3.1, 19.07], [6.114, 1.635, 16.294], [7.204, 9.605, 16.673], [4.356, 1.846, 13.043], [4.708, 3.039, 18.636], [3.549, 6.601, 20.704], [4.924, 9.241, 13.707], [8.092, 3.949, 16.547], [1.98, 6.755, 10.33], [4.97, 3.959, 16.451], [9.021, 5.515, 18.267], [5.103, 6.46, 13.107], [1.699, 7.532, 16.581], [3.514, 1.013, 15.452], [9.536, 8.845, 15.985]]}, "notes_on_the_results": {"note": "This is one small cell. Its step scatters from cell to cell by 0.6 to 1.2 V, depending on the layer, so only the mean of many is a prediction. A state's shares are as the DFT code divides it among the atoms, and another division would give other shares. In 32 of the 112 cells in the mean, cutting 3 bonds or fewer would part the two films. The other 80 have a mean shift of −0.44 ± 0.11 V."}, "run_times": ["melt and quench of 2 cells with the learned potential PET-MAD, 64 runs (171 atoms): 2,286 to 6,537 s each on 4 vCPUs (AMD EPYC, Intel Xeon).", "r²SCAN relaxation, 127 runs (171 atoms): 95 to 1,172 s each on 16 vCPUs (AMD EPYC, Intel Xeon).", "HSE06 single point, 3 runs (171 atoms): 509 to 821 s each on 16 vCPUs (AMD EPYC, Intel Xeon)."]}